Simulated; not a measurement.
{"formula": "CuCdGaS3", "space_group": "Cm", "property": "point defect", "of": {"defect": "S vacancy", "site": ["S", "2a", 0.5075, 0, 0.2279]}, "method": {"name": "DD-RSH-CAM supercell at one k-point, with the atoms held where r²SCAN left them after a search in PBEsol, and corrected for its size", "program": "VASP 6.6.1, with our DFT code for the band gap and the permittivities, and pydefect 0.10.1 for the correction", "known_error": "Seven anion vacancies' levels were 0.2 eV from measured ones on average."}, "notes": ["The remaining notes are on the crystal's structure and ground state.", "r²SCAN puts Cu's and Ag's filled d levels too high, so such a compound's gap is typically 0.6 to 1.1 eV too narrow, and can close."], "caution": "Some of these results are doubtful; see the notes after them.", "values": {"host_band_gap_eV": 2.0}, "structure": {"cell": {"a": 12.859, "b": 3.847, "c": 5.548, "beta": 115.39}, "sites": [["Cu", "2a", 0, 0, 0], ["Cd", "2a", 0.3315, 0, 0.3166], ["Ga", "2a", 0.6579, 0, 0.6318], ["S", "2a", 0.1497, 0, 0.87], ["S", "2a", 0.5075, 0, 0.2279], ["S", "2a", 0.8307, 0, 0.6121]], "relaxed_in": "r²SCAN", "starting_structure": "a calculated one, made by putting other elements into a structure from the Materials Project or the Crystallography Open Database and relaxing it with the learned potential PET-OMat"}, "ground_state": {"method": "r²SCAN", "program": "our DFT code", "energy_above_hull_meV_per_atom": 28, "magnetic_order": "none"}, "notes_on_the_results": {"notes": ["Charges from +2 to −2 were calculated, in a supercell of 48 atoms whose images lie 9.5 Å apart. There, at one mean-value k-point, away from Γ, VASP relaxed 16 defect structures with PBEsol, and then, with r²SCAN, the best at each charge that the defect held. A relaxation stops, often at its first step in the second functional, once it is predicted to gain under 4 meV more in the first or 8 meV in the second, and that gain is counted. One that runs out of steps may have up to 50 meV left. The size correction (after Kumagai and Oba) uses a static permittivity of 9.8 to 11.1 by axis. Of three sites it is on the one that is lowest at a charge of +2, by 0.12 and 0.23 eV in PBEsol. Its other charges were started only there, and on another site its levels may differ.", "VASP then ran DD-RSH-CAM on five of the defect's structures and on the perfect cell, with the atoms held. Those are the states that were stable in r²SCAN or might become so, and the hybrid hasn't tested any other charge. The valence-band top is the perfect cell's highest level, moved by r²SCAN's step from its k-point to the true top, and the gap of 2.0 eV is DD-RSH-CAM's by our DFT code. DD-RSH-CAM's share of exact exchange falls from 100% at short range to 14% at long range, which is the inverse of the crystal's electronic permittivity, and is half way between at 0.4 Å. In our tests DD-RSH-CAM gives Cu₂O its measured gap, but makes those of CuCl, CuBr and CuI 0.5 to 0.8 eV too wide.", "As the Fermi level rises through the gap, the defect's charge goes from +2 to 0. (+2/0) lies 0.61 eV above the valence-band top and 1.40 eV below the conduction-band bottom. It takes more than one electron at once (negative U), and there the charge +1 lies 0.93 eV higher. No negative state was found to be stable in the gap (though the crossing (0/−1) lies only 0.33 eV inside the conduction band).", "Counting from the valence-band top, the study from r²SCAN's energies, in HSE06's gap of 1.4 eV, has (+2/0) at 0.15 eV. That puts (+2/0) 1.27 eV below HSE06's conduction-band bottom.", "At a charge of +2, its nearest Ga (at first 2.25 Å away) moves about 0.6 Å outwards, its 2 nearest Cu (at first 2.28 Å away) move about 0.6 Å outwards, and its nearest Cd (at first 2.51 Å away) moves about 0.65 Å outwards. At a charge of 0, its nearest Ga (at first 2.25 Å away) moves about 0.4 Å inwards, its 2 nearest Cu (at first 2.28 Å away) move about 0.55 Å outwards, and its nearest Cd (at first 2.51 Å away) moves about 0.6 Å inwards.", "Not every starting structure settled in the search for a distortion that traps an electron at a charge of +2, so a lower state at a charge of +1 may have been missed."]}, "run_times": {"this_property": ["Our DFT code, r²SCAN DFPT permittivity and Born charges with their ground state (6 atoms, 320 k-points, further k-points of its own for the field's response): 56 s on 16 vCPUs (AMD EPYC).", "Our DFT code, RPA@r²SCAN dielectric matrix at one q-point with its ground state (6 atoms, 6 k-points, 1,113 empty bands, 150 eV screening cutoff): 24 s on 16 vCPUs (AMD EPYC).", "Our DFT code, DD-RSH-CAM single point (6 atoms, 135 k-points): 68 s on 16 vCPUs (AMD EPYC).", "Our DFT code, DD-RSH-CAM's screened stand-in single point with band energies (6 atoms, 135 k-points, bands at 1 k-point): 79 s on 16 vCPUs (AMD EPYC).", "Our DFT code, r²SCAN single point (6 atoms, 64 k-points): 9 s on 4 vCPUs (AMD EPYC).", "Our DFT code, HSE06 single point with band energies (6 atoms, 135 k-points, bands at 1 k-point): 70 s on 16 vCPUs (AMD EPYC).", "Our DFT code, r²SCAN single point with band energies (6 atoms, 144 k-points, bands at 4 k-points): 10 s on 4 vCPUs (AMD EPYC).", "Our DFT code, r²SCAN DFPT Γ-point phonons, permittivity and Born charges with their ground state (6 atoms, 320 k-points, further k-points of its own for the field's response): 63 s on 16 vCPUs (AMD EPYC).", "pydefect, finite-size charge corrections, 23 runs: 2 to 4 s each on 4 vCPUs, summing to 59 s.", "Its runs, timed or not, include those on the perfect crystal, and the semilocal search for the defect's structures."]}}